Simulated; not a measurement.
{"formula": "Rb2GaNp3O12", "space_group": "C2/m", "property": "Bader charges", "method": {"name": "r²SCAN+U (U = 1 eV on Np), with Bader's analysis of the density", "program": "our DFT code", "known_error": "In our tests on over 100 crystals, our DFT code's and VASP's mean charges of an element differed by 0.01 e in the median, and by about 0.3 e at most, in perchlorates, where our DFT code's match a calculation with all the electrons."}, "notes": ["Sites are numbered by element in the order of the structure's list, and are given only where an element's atoms differ by 0.05 e or more.", "A Bader charge is not an oxidation state: in a salt it's usually smaller, and in an alloy it also counts how the atoms share the space.", "Our own script averages the atoms' charges, and gives any maximum of the density on a bond between two like atoms of a non-metal or metalloid to those atoms.", "The values leave out spin–orbit coupling.", "The remaining notes are on the crystal's structure and ground state.", "The ground state's moments on neptunium are the spins alone, without the orbital moments that spin–orbit coupling brings. The real moments on neptunium, and their order, may be quite different, or they may vanish.", "With spin–orbit coupling a gap in r²SCAN+U is usually too narrow, so it needn't be nearer the real one than the gap without.", "r²SCAN+U can choose the wrong magnetic order, or give one to a crystal that really has none.", "With a U, an order of the f orbitals can distort a crystal far more than it really does."], "structure": {"cell": {"a": 12.401, "b": 7.786, "c": 7.389, "beta": 120.56}, "sites": [["Rb", "4i", 0.3794, 0, 0.6452], ["Ga", "2a", 0, 0, 0], ["Np", "2c", 0, 0, 0.5], ["Np", "4e", 0.25, 0.25, 0], ["O", "4i", 0.0571, 0, 0.3035], ["O", "4i", 0.3255, 0, 0.0636], ["O", "8j", 0.1226, 0.1816, 0.0591], ["O", "8j", 0.1274, 0.1888, 0.6706]], "relaxed_in": "r²SCAN+U (U = 1 eV on Np)", "starting_structure": "a calculated one from the Alexandria database"}, "values": {"mean_charges_e": {"Rb": 0.92, "Ga": 2.07, "Np": 2.91, "O": -1.05}, "charges_of_unlike_sites_e": {"Np1": 2.98, "Np2": 2.87, "O1": -1.0, "O2": -1.09, "O3": -1.05, "O4": -1.06}, "mean_basin_volumes_Å3": {"Rb": 31.0, "Ga": 6.9, "Np": 13.8, "O": 16.1}}, "ground_state": {"method": "r²SCAN+U", "program": "our DFT code", "energy_above_hull_meV_per_atom": 60, "magnetic_order": "antiferromagnetic"}, "notes_on_the_results": {"notes": ["The remaining notes are on the crystal's structure and ground state.", "The crystal's relaxation began in space group R-3m with 18 atoms in the primitive cell, and didn't keep that symmetry."]}, "run_times": {"this_property": ["Our DFT code, r²SCAN+U single point with Bader charges (18 atoms, 5×5×5 k-mesh, spin-polarised): 1.9 min on 16 vCPUs (Intel Xeon)."]}}